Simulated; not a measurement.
{"material": "amorphous Al₂Si₂O₇ on 4H-SiC", "family": "amorphous insulators on GaN and silicon carbide", "design": {"channel": "4H-SiC", "host": "Al", "guest": "Si", "share": 0.5, "nitrogen": 0}, "what": "one cell of amorphous Al₂Si₂O₇", "formula": "Al22O77Si22", "method": "Quenched from the melt with the learned potential PET-MAD, which also gave the vibrations, and relaxed with its cell in r²SCAN (our DFT code). The gap with vibrations is from one snapshot, so its difference from the gap at rest is noisy. A gap is at Γ. It passes over one filled level for every 20 anions, and up to as many empty ones that are spread over fewer than ten atoms. The optical permittivity is from r²SCAN in VASP.", "check_against_measurements": {"summary": "Barriers for holes were compared with 18 photoemission values from three groups, mostly of simple oxides on GaN. A change of insulator within one group's values was 0.63 eV off, against 1.03 eV for predicting no change, but among the metal oxides alone it was hardly better than predicting no change. Barriers for electrons failed the same check (1.6 eV off, no better than no change), and oxynitrides, the interface's own dipole and the other properties are unchecked.", "properties": {"barrier for holes": {"bar": "missed, with an error in a change of 0.63 eV, where 0.5 was allowed and predicting no change gives 1.03", "least_change_taken_as_resolved": "0.65 eV"}}, "failed": {"barrier for electrons": "an error in a change of 1.63 eV, against a bar of 0.50 and 1.60 for predicting no change"}}, "known_limit": "Against 12 measured cases on GaN and SiC, ten of this method's conduction edges were within about 0.8 eV, as often high as low. MgO's was about 3 eV too low, and that of an oxide of Al and Ti 1.5 eV too high. So a change in the barrier for electrons between insulators was no better than predicting none.", "caveats": ["By our own rule, a cell is partly crystallised if its cations' strongest Bragg peak is over half a perfect crystal's. Glassy ones have 0.15 to 0.4 of it, and some lie between.", "The hybrid's gaps of these glasses can miss those of real films by about 2 eV either way. Silica's is 9.9 eV against a measured 8.9 (Afanas'ev and Stesmans, 2000), and MgO's barriers on GaN are 2.3 eV for holes and 0.1 for electrons, against a measured 1.2 and 2.8 (Supardan and colleagues, 2019)."], "quench_ps": 13.8, "partly_crystallised": false, "density_g_cm3": 2.221, "optical_permittivity_zz": 2.167, "gap_ev": {"r2scan": 5.203, "hse06": 6.295, "dielectric_dependent_pbe0": 9.22, "dielectric_dependent_pbe0_with_vibrations": 8.784}, "cations": {"Al": {"anions_around": 4.227, "median_bond_angstrom": 1.783}, "Si": {"anions_around": 4.0, "median_bond_angstrom": 1.62}}, "largest_force_left_ev_angstrom": 0.061, "structure_from_learned_potential": {"lattice_angstrom": [[12.226, 0.0, 0.0], [0.0, 12.226, 0.0], [0.0, 0.0, 12.226]], "sites_fractional": [["O", 0.9758, 0.1618, 0.9932], ["O", 0.7204, 0.4867, 0.1079], ["O", 0.4977, 0.292, 0.1968], ["O", 0.8921, 0.4316, 0.7654], ["Al", 0.4154, 0.5443, 0.1316], ["O", 0.5004, 0.3901, 0.8087], ["Al", 0.695, 0.2099, 0.9405], ["O", 0.8964, 0.1061, 0.566], ["Al", 0.5959, 0.3952, 0.1322], ["O", 0.4941, 0.7461, 0.6032], ["O", 0.4614, 0.3812, 0.4248], ["O", 0.8836, 0.5809, 0.0091], ["Si", 0.5561, 0.6385, 0.5549], ["O", 0.2015, 0.6713, 0.8008], ["Al", 0.4638, 0.8835, 0.8724], ["O", 0.3773, 0.9908, 0.8917], ["Al", 0.3433, 0.118, 0.9285], ["Al", 0.0324, 0.4227, 0.7526], ["Al", 0.1215, 0.9723, 0.3816], ["Al", 0.2226, 0.0113, 0.1867], ["Si", 0.1933, 0.2327, 0.6283], ["O", 0.6224, 0.2628, 0.0541], ["Si", 0.9834, 0.1628, 0.4871], ["Si", 0.966, 0.3612, 0.3475], ["O", 0.1396, 0.9964, 0.0434], ["Al", 0.3928, 0.3393, 0.2903], ["Si", 0.0583, 0.9043, 0.9888], ["O", 0.1285, 0.3371, 0.0702], ["Al", 0.5202, 0.494, 0.359], ["O", 0.1446, 0.3036, 0.7412], ["O", 0.6992, 0.0663, 0.6839], ["Si", 0.3692, 0.0578, 0.6328], ["O", 0.6829, 0.6881, 0.0439], ["O", 0.0478, 0.8039, 0.0749], ["O", 0.4784, 0.0987, 0.7026], ["O", 0.2506, 0.0235, 0.343], ["Si", 0.7918, 0.6431, 0.4771], ["Al", 0.4196, 0.4583, 0.9121], ["O", 0.0852, 0.2122, 0.5597], ["O", 0.4193, 0.4851, 0.2581], ["O", 0.5551, 0.862, 0.149], ["O", 0.3799, 0.7874, 0.7819], ["Si", 0.9995, 0.5798, 0.9462], ["Si", 0.0919, 0.7491, 0.8002], ["O", 0.9871, 0.7538, 0.2791], ["O", 0.5174, 0.5347, 0.6335], ["O", 0.2799, 0.4056, 0.9153], ["O", 0.0292, 0.4536, 0.4204], ["O", 0.4119, 0.1928, 0.0264], ["O", 0.8555, 0.7587, 0.4722], ["O", 0.4077, 0.109, 0.5176], ["Al", 0.2153, 0.6698, 0.0791], ["Si", 0.561, 0.7504, 0.0721], ["O", 0.761, 0.6008, 0.3556], ["O", 0.1114, 0.9248, 0.2419], ["O", 0.251, 0.1124, 0.6638], ["O", 0.0309, 0.0742, 0.4047], ["O", 0.064, 0.4904, 0.6334], ["O", 0.2857, 0.7411, 0.9793], ["O", 0.0615, 0.4683, 0.8908], ["Si", 0.5955, 0.0538, 0.7605], ["Si", 0.5134, 0.1954, 0.1065], ["O", 0.1938, 0.7286, 0.2046], ["O", 0.264, 0.3457, 0.2342], ["Si", 0.7486, 0.5764, 0.0096], ["O", 0.7697, 0.0945, 0.9642], ["Al", 0.1406, 0.7579, 0.5628], ["O", 0.723, 0.5264, 0.8882], ["O", 0.5107, 0.3065, 0.6303], ["O", 0.4761, 0.9866, 0.3194], ["O", 0.3597, 0.2219, 0.8188], ["O", 0.3548, 0.9762, 0.1447], ["O", 0.4911, 0.4549, 0.0405], ["O", 0.522, 0.6117, 0.4327], ["O", 0.0631, 0.6542, 0.4909], ["O", 0.6871, 0.6534, 0.5595], ["Al", 0.411, 0.2706, 0.501], ["Si", 0.0071, 0.5332, 0.5235], ["Al", 0.381, 0.0735, 0.3768], ["Si", 0.0825, 0.7982, 0.2039], ["O", 0.1704, 0.1548, 0.1639], ["O", 0.0549, 0.3019, 0.2704], ["O", 0.4868, 0.6631, 0.1352], ["Al", 0.9838, 0.7608, 0.4183], ["Si", 0.4819, 0.9669, 0.1888], ["O", 0.5128, 0.785, 0.9563], ["Al", 0.8372, 0.0808, 0.6851], ["O", 0.7601, 0.3149, 0.8797], ["O", 0.3705, 0.928, 0.6274], ["Al", 0.7595, 0.496, 0.2612], ["O", 0.6269, 0.4412, 0.2741], ["O", 0.9231, 0.2653, 0.4291], ["O", 0.29, 0.3003, 0.574], ["Al", 0.1085, 0.1425, 0.03], ["Si", 0.5566, 0.4231, 0.6868], ["O", 0.278, 0.7425, 0.5848], ["Al", 0.2373, 0.2857, 0.8523], ["O", 0.9381, 0.9539, 0.9693], ["O", 0.8767, 0.5546, 0.5335], ["Si", 0.3182, 0.6914, 0.8625], ["O", 0.098, 0.5887, 0.0368], ["O", 0.2056, 0.1707, 0.931], ["O", 0.3785, 0.2144, 0.3621], ["O", 0.5779, 0.935, 0.8041], ["Si", 0.8957, 0.0756, 0.9334], ["O", 0.9957, 0.674, 0.8545], ["O", 0.5914, 0.1667, 0.8412], ["O", 0.2825, 0.5407, 0.0802], ["Al", 0.1773, 0.4583, 0.0097], ["O", 0.0664, 0.7852, 0.6788], ["Si", 0.7697, 0.4246, 0.8105], ["Al", 0.4867, 0.2426, 0.764], ["O", 0.3958, 0.5875, 0.8629], ["O", 0.9094, 0.0835, 0.8015], ["O", 0.0933, 0.8543, 0.461], ["Si", 0.158, 0.2895, 0.1918], ["O", 0.6863, 0.4198, 0.7046], ["O", 0.8696, 0.4114, 0.276], ["O", 0.5491, 0.0748, 0.141], ["O", 0.1074, 0.8572, 0.8759], ["Si", 0.3801, 0.7965, 0.6434]]}, "structure_after_r2scan": {"lattice_angstrom": [[12.096, 0.375, 0.068], [0.375, 12.188, -0.174], [0.068, -0.174, 12.407]], "sites_fractional": [["O", 0.9753, 0.1578, 0.991], ["O", 0.7233, 0.4798, 0.1063], ["O", 0.501, 0.291, 0.1968], ["O", 0.8918, 0.4176, 0.7557], ["Al", 0.4138, 0.5488, 0.1384], ["O", 0.4995, 0.3871, 0.807], ["Al", 0.6936, 0.2041, 0.9333], ["O", 0.8954, 0.137, 0.5863], ["Al", 0.5978, 0.3913, 0.1317], ["O", 0.4901, 0.7429, 0.6087], ["O", 0.4627, 0.3788, 0.423], ["O", 0.882, 0.5773, 0.0034], ["Si", 0.554, 0.6337, 0.5559], ["O", 0.202, 0.6692, 0.797], ["Al", 0.463, 0.8812, 0.8713], ["O", 0.3759, 0.9941, 0.8911], ["Al", 0.3467, 0.1253, 0.9266], ["Al", 0.0322, 0.4262, 0.7448], ["Al", 0.1195, 0.9758, 0.3846], ["Al", 0.2231, 0.0147, 0.1885], ["Si", 0.1958, 0.2396, 0.6265], ["O", 0.6237, 0.2586, 0.0503], ["Si", 0.98, 0.1765, 0.4977], ["Si", 0.9686, 0.364, 0.3516], ["O", 0.1466, 0.9939, 0.0426], ["Al", 0.3926, 0.3385, 0.2916], ["Si", 0.0679, 0.9016, 0.991], ["O", 0.1238, 0.3486, 0.0786], ["Al", 0.5166, 0.4906, 0.3595], ["O", 0.1466, 0.3107, 0.7395], ["O", 0.7083, 0.0525, 0.6906], ["Si", 0.3734, 0.0582, 0.6299], ["O", 0.6786, 0.6792, 0.0398], ["O", 0.0692, 0.8014, 0.0762], ["O", 0.4837, 0.0951, 0.6971], ["O", 0.2475, 0.0279, 0.345], ["Si", 0.7874, 0.6475, 0.4687], ["Al", 0.4207, 0.4586, 0.9165], ["O", 0.0873, 0.2242, 0.5587], ["O", 0.415, 0.486, 0.2606], ["O", 0.5609, 0.8585, 0.1469], ["O", 0.3743, 0.7878, 0.7849], ["Si", 0.9992, 0.5803, 0.9411], ["Si", 0.0876, 0.7486, 0.7988], ["O", 0.986, 0.7682, 0.2773], ["O", 0.5201, 0.5314, 0.633], ["O", 0.2813, 0.4077, 0.9223], ["O", 0.0384, 0.4535, 0.4187], ["O", 0.4146, 0.1952, 0.0258], ["O", 0.8481, 0.7618, 0.4643], ["O", 0.4092, 0.1048, 0.5155], ["Al", 0.2055, 0.6776, 0.0767], ["Si", 0.5566, 0.7468, 0.0704], ["O", 0.7535, 0.6066, 0.3493], ["O", 0.112, 0.9322, 0.2434], ["O", 0.2532, 0.1185, 0.6624], ["O", 0.0226, 0.0767, 0.4194], ["O", 0.0611, 0.4981, 0.631], ["O", 0.2775, 0.7422, 0.9781], ["O", 0.0576, 0.4699, 0.8801], ["Si", 0.5987, 0.0443, 0.7602], ["Si", 0.5166, 0.1938, 0.1046], ["O", 0.1981, 0.7259, 0.2103], ["O", 0.2644, 0.3442, 0.2329], ["Si", 0.7482, 0.5649, 0.0073], ["O", 0.7698, 0.0877, 0.9623], ["Al", 0.133, 0.7613, 0.5631], ["O", 0.7224, 0.5088, 0.89], ["O", 0.51, 0.3029, 0.6285], ["O", 0.4812, 0.9868, 0.3172], ["O", 0.3596, 0.2244, 0.8184], ["O", 0.3581, 0.9785, 0.1473], ["O", 0.4919, 0.4549, 0.0435], ["O", 0.5157, 0.6069, 0.4369], ["O", 0.061, 0.658, 0.4878], ["O", 0.684, 0.6537, 0.5546], ["Al", 0.4139, 0.2709, 0.499], ["Si", 0.0093, 0.5377, 0.5195], ["Al", 0.3796, 0.0737, 0.3767], ["Si", 0.0876, 0.8045, 0.2088], ["O", 0.1732, 0.1569, 0.1567], ["O", 0.0576, 0.2934, 0.2764], ["O", 0.483, 0.6655, 0.1355], ["Al", 0.9798, 0.766, 0.415], ["Si", 0.4865, 0.9675, 0.1883], ["O", 0.5058, 0.7834, 0.958], ["Al", 0.8429, 0.0835, 0.6955], ["O", 0.7645, 0.2958, 0.8653], ["O", 0.3703, 0.9288, 0.6318], ["Al", 0.7569, 0.4972, 0.2578], ["O", 0.6273, 0.4404, 0.2706], ["O", 0.9202, 0.2781, 0.4353], ["O", 0.2909, 0.3038, 0.5724], ["Al", 0.1103, 0.1392, 0.0261], ["Si", 0.5555, 0.418, 0.6864], ["O", 0.2715, 0.7495, 0.5894], ["Al", 0.2331, 0.2933, 0.8537], ["O", 0.9419, 0.9494, 0.9845], ["O", 0.8764, 0.5584, 0.5226], ["Si", 0.3152, 0.6921, 0.8623], ["O", 0.0961, 0.5888, 0.0324], ["O", 0.2045, 0.1799, 0.9313], ["O", 0.38, 0.2146, 0.3632], ["O", 0.5775, 0.9278, 0.803], ["Si", 0.8991, 0.0676, 0.936], ["O", 0.9933, 0.681, 0.8591], ["O", 0.5891, 0.1608, 0.8395], ["O", 0.2825, 0.5472, 0.0852], ["Al", 0.1845, 0.461, 0.0246], ["O", 0.056, 0.7826, 0.68], ["Si", 0.771, 0.4093, 0.805], ["Al", 0.486, 0.2404, 0.7596], ["O", 0.3981, 0.5862, 0.864], ["O", 0.9189, 0.0629, 0.8061], ["O", 0.0887, 0.8569, 0.4599], ["Si", 0.1577, 0.2914, 0.192], ["O", 0.6863, 0.4085, 0.7027], ["O", 0.8738, 0.4164, 0.2781], ["O", 0.5518, 0.0721, 0.1399], ["O", 0.1078, 0.8576, 0.8729], ["Si", 0.3735, 0.7977, 0.649]]}, "run_times": ["r²SCAN and HSE06 on the channel's crystal in our DFT code (8 atoms): 8 s on 16 vCPUs (Intel Xeon).", "melt, quench and vibrations of the glass with PET-MAD, 6 runs (121 atoms): 1,973 to 2,787 s each on 4 vCPUs (AMD EPYC).", "r²SCAN relaxation of the glass in our DFT code, 6 runs (121 atoms): 88 to 274 s each on 16 vCPUs (AMD EPYC).", "levels of the glass in our DFT code, once with HSE06 and twice with dielectric-dependent PBE0, 6 runs (121 atoms): 221 to 248 s each on 16 vCPUs (AMD EPYC).", "melt and quench of the insulator on the channel with PET-MAD, 10 runs (290 atoms): 1,175 to 1,760 s each on 16 vCPUs (AMD EPYC).", "r²SCAN relaxation of the stack in our DFT code, 10 runs (386 atoms): 161 to 604 s each on 16 vCPUs (AMD EPYC, Intel Xeon)."]}